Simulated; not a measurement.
{"formula": "CdIn2S4", "space_group": "Fd-3m", "property": "surface energy and band edges", "of": {"face": "(3 1 0)", "terminations": ["InS2, with S at 0.73 Å beneath it as cut", "S, with CdIn at 0.13 Å beneath it as cut"]}, "method": {"name": "r²SCAN on a slab", "program": "dft"}, "notes": ["The cut breaks 8.5 In–S (2.63 Å) and 3.2 Cd–S (2.54 Å) bonds per nm², for the two new faces together.", "The slab's two sides differ, so its energy and stress are their means, and any pair of numbers is in the order of the terminations.", "The slab is bare and stoichiometric. A learned potential (PET-OMat) chose its cut.", "The remaining notes are on the crystal's structure and ground state.", "The gap in r²SCAN is typically 20 to 30% too narrow, by our tests."], "caution": "Some of these results are doubtful; see the notes after them.", "structure": {"origin_choice": 2, "cell": {"a": 10.919}, "sites": [["Cd", "8a", 0.125, 0.125, 0.125], ["In", "16d", 0.5, 0.5, 0.5], ["S", "32e", 0.2595, 0.2595, 0.2595]], "relaxed_in": "r²SCAN", "starting_structure": "a measured one from the Crystallography Open Database", "slab": {"atoms": 126, "thickness_A": 15.5, "surface_cell": {"a": 10.92, "b": 17.26, "gamma": 90.0}}}, "values": {"mean_surface_energy_J_per_m2": null, "ionisation_energy_eV": null, "electron_affinity_eV": null}, "ground_state": {"method": "r²SCAN", "program": "dft", "energy_above_hull_meV_per_atom": 0, "magnetic_order": "none"}, "notes_on_the_results": {"notes": ["As cut, the slab has an electric field inside, from a polar cut or from charge that passes between its sides, and it wasn't relaxed. Another termination of this face needn't have one. Such a field tilts a slab's levels, and makes its energy depend on its thickness. So its figures are unreliable, and none is given as a value.", "The remaining notes are on the crystal's structure and ground state.", "Learned potentials relaxed some other structures of this formula and put them higher, and DFT didn't calculate them, so one may still be lower."], "on_the_method": {"known_error": "None applies, since it gives no value."}}, "run_times": {"this_property": ["The learned potential PET-OMat, first guess at the structure, which DFT may not use (14 atoms): 9 s on 4 vCPUs (AMD EPYC).", "The learned potential PET-OMat, screening and relaxations of candidate slabs, 4 runs (at most 128 atoms): from 1.9 min (1 face) to 6.2 min (8 faces) on 16 vCPUs (AMD EPYC), summing to 13 min.", "r²SCAN single point, 14 runs: from 22 s (84 atoms, 2 k-points, cell with vacuum) to 6.1 min (126 atoms, 20 k-points, cell with vacuum) on 16 vCPUs (AMD EPYC), summing to 20 min.", "r²SCAN single point, 7 runs: from 13 s (14 atoms, 42 k-points) to 97 s (14 atoms, 595 k-points) on 4 vCPUs (AMD EPYC), summing to 4.8 min.", "r²SCAN relaxation in a fixed cell, 6 runs (cell with vacuum): from 29 s (42 atoms, 6 k-points, 5 steps) to 1.9 min (84 atoms, 6 k-points, 7 steps) on 16 vCPUs (AMD EPYC), summing to 6.8 min.", "r²SCAN single point with band energies, 3 runs (cell with vacuum): from 95 s (70 atoms, 6 k-points, bands at 14 k-points) to 4.9 min (126 atoms, 4 k-points, bands at 12 k-points) on 16 vCPUs (AMD EPYC), summing to 9.2 min.", "r²SCAN single point with band energies (14 atoms, 3×3×3 k-mesh, bands at 1 k-point): 7 s on 4 vCPUs (AMD EPYC).", "HSE06 single point with band energies (14 atoms, 3×3×3 k-mesh, bands at 1 k-point): 12 s on 16 vCPUs (AMD EPYC).", "HSE06 single point, 3 runs (cell with vacuum): from 85 s (56 atoms, 2 k-points) to 3.1 min (84 atoms, 2 k-points) on 16 vCPUs (AMD EPYC), summing to 6.0 min.", "Together these used 15 vCPU-hours.", "These runs were for 5 cuts of its faces together."]}}